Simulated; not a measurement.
{"formula": "V3Cr3B4", "space_group": "Amm2", "property": "plasma frequency and Fermi velocity", "method": {"name": "r²SCAN", "program": "The DFT code and BoltzTraP2 26.3.1", "known_error": "In our tests on 28 metals, its plasma frequencies missed the measured ones by 13% in the median and were mostly too high, most of all in the magnets Fe and FeSn, at 1.7 and 2.6 times the measured."}, "notes": ["BoltzTraP2 interpolated the bands from 342 irreducible k-points. The sums over the Fermi surface are at 300 K, without spin–orbit coupling. The plasma frequency is Drude's, unscreened. All electrons are taken to have one mean free path λ, which isn't calculated. Correlations that make electrons heavier are left out.", "The remaining notes are on the crystal's structure and ground state.", "r²SCAN puts the magnetic metals Cr, Fe and Co too low in energy beside many of their compounds, so one that has been made can seem unstable, most of all where that element is among its competing phases."], "structure": {"cell": {"a": 2.917, "b": 7.94, "c": 7.996}, "sites": [["V", "2a", 0, 0, 0], ["V", "4e", 0.5, 0.2486, 0.4271], ["Cr", "2a", 0, 0, 0.3572], ["Cr", "4d", 0, 0.1764, 0.6772], ["B", "2b", 0.5, 0, 0.5654], ["B", "2b", 0.5, 0, 0.7886], ["B", "4e", 0.5, 0.1137, 0.1788]], "relaxed_in": "r²SCAN", "starting_structure": "a calculated one from the Alexandria database"}, "values": {"plasma_frequency_eV": 3.46, "rms_fermi_velocity_1e5_m_per_s": 3.27, "resistivity_times_mean_free_path_1e-16_ohm_m2": 14.3, "lowest_plasma_frequency_eV": 3.45, "highest_plasma_frequency_eV": 3.49, "resistivity_times_mean_free_path_along_best_axis_1e-16_ohm_m2": 12.4, "resistivity_times_mean_free_path_along_worst_axis_1e-16_ohm_m2": 15.5}, "ground_state": {"method": "r²SCAN", "program": "dft", "energy_above_hull_meV_per_atom": 90, "magnetic_order": "none"}, "notes_on_the_results": {"notes": ["The plasma frequency is 3.49 eV along b, 3.45 along a and 3.45 along c, with a root mean square of 3.46. On their own k-mesh, these sums have 0.40 states per eV and atom at the Fermi level.", "The resistivity times λ is 12.4 × 10⁻¹⁶ Ω m² along a, 15.5 along c and 15.5 along b, with a harmonic mean of 14.3."]}, "run_times": {"this_property": ["r²SCAN single point with band energies (10 atoms, 450 k-points, bands at 126 k-points): 23 s on 4 vCPUs (AMD EPYC).", "r²SCAN single point with band energies, 2 runs (10 atoms, 450 k-points): 13 s (bands at 342 k-points) and 15 s (bands at 320 k-points) on 16 vCPUs (AMD EPYC).", "BoltzTraP2, band interpolation and Boltzmann transport, 2 runs (10 atoms, 6 bands): 3 s (126 irreducible k-points) and 4 s (342 irreducible k-points) on 4 vCPUs (AMD EPYC).", "Together these used 9.5 vCPU-minutes."]}}